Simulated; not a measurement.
{"formula": "PbMoO4", "space_group": "I4_1/a", "property": "the electronic and static permittivities, Born charges and optical vibrations at Γ", "method": {"name": "the dielectric response, starting from the crystal as relaxed in RPBE", "program": "our DFT code", "run_in": "RPBE", "as_run": ["Our DFT code calculated the response to a field and the vibrations at Γ by perturbation theory in RPBE, for the relaxed crystal."], "by_quantity": ["birefringence: RPBE, of the electrons alone, at long wavelengths; in size", "refractive index: RPBE, of the electrons alone, at long wavelengths"], "in_general": "Perturbation theory gives the electronic permittivity and, except in most magnets, the Born charges. Where it can't take the ground state's functional, another stands in. Harmonic vibrations give the ions' part. Against measurements, r²SCAN's electronic permittivity was typically 5% off (HSE06's 2%), at worst 31% high or 66% low, and the top frequency 3%. Across 120 crystals, r²SCAN's static permittivity was typically 4% off below 20, and 21% above. Our DFT code gives the electrons' response and force constants. A repeat uses VASP. Our own scripts take slopes where runs give only forces or Berry phases, impose symmetry and sum rules, find the modes, and apply Gonze and Lee's formulas."}, "notes": ["Our DFT code calculated the response to a field and the vibrations at Γ by perturbation theory in RPBE, for the relaxed crystal."], "caution": "Some of these results are doubtful; see the notes after them.", "values": {"electronic_permittivity": 4.78, "static_permittivity": null, "refractive_index": 2.187, "birefringence": 0.088, "lowest_optical_vibration_at_Γ_in_cm⁻¹": 14, "highest_vibration_at_Γ_without_the_longitudinal_shift_in_cm⁻¹": 848, "highest_vibration_at_Γ_with_the_longitudinal_shift_in_cm⁻¹": 852}, "structure": {"origin_choice": 2, "cell": {"a": 5.58, "c": 12.624}, "sites": [["Pb", "4a", 0, 0.25, 0.125], ["Mo", "4b", 0, 0.25, 0.625], ["O", "16f", 0.1297, 0.0153, 0.7031]], "relaxed_in": "RPBE", "starting_structure": "a measured one from the Crystallography Open Database"}, "notes_on_the_results": {"notes": ["Electronic permittivity ε∞, with the ions held: 4.91 in the plane of a and b and 4.53 along c, with a mean of 4.78. Well below the gap and above the vibrations, the mean gives a refractive index of 2.187, and the birefringence is 0.088, with the lower index for a field along c.", "Born charges in e, as means over directions: Pb +3.87, Mo +4.52, O −2.10 (principal values −4.09, −1.43 and −0.77).", "The static permittivity is too unsure to count as a result. A polar vibration, at 14 cm⁻¹, is too near zero to tell whether the crystal would distort, since for such a vibration a real frequency under 21 cm⁻¹ can't be told from an imaginary one. As calculated, the static permittivity would be 89.2 in the plane of a and b and 463 along c, with a mean of 214. The polar vibrations' mean frequency, weighted by what each adds and taken over inverse squares, is only roughly 16 cm⁻¹.", "Optical vibrations at Γ, without the longitudinal shift, run from 14 to 848 cm⁻¹, and number 33. The lowest one's kinetic energy is 43% Pb, 34% Mo and 22% O, and the highest one's 100% O. With the field that a long polar wave brings, the highest frequency in any direction is 852 cm⁻¹, and that vibration's kinetic energy is 79% O and 21% Mo."], "on_the_method": {"caveats": ["The static permittivity is too unsure to count as a result. A polar vibration, at 14 cm⁻¹, is too near zero to tell whether the crystal would distort, since for such a vibration a real frequency under 21 cm⁻¹ can't be told from an imaginary one."]}}, "run_times": {"this_calculation": ["Our DFT code, RPBE DFPT Γ-point phonons, permittivity and Born charges with their ground state (12 atoms, 4×4×4 k-mesh, 4×4×4 k-mesh for the field's response in a reduced basis): 65 s on 16 vCPUs (Intel Xeon).", "Our DFT code, RPBE DFPT Γ-point phonons with their ground state (12 atoms, 200 k-points): 68 s on 16 vCPUs (AMD EPYC).", "Together these used 35 vCPU-minutes."]}}